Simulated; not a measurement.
{"series": "on amorphous SiO₂ with 4.1 OH per nm²: first MMe₃ binds at O–H and loses Me as CH₄; then the grafted group loses Me as CH₄ to another O–H; and in this step the grafted group loses Me as CH₄ to another O–H", "what_changes": "the central atom M", "about": "These values are gathered from the members' own records, and the series may have further members that aren't given here. A pair of members is compared in the methods that have both. The methods disagree on it if two put it in opposite orders, each by more than any stated margin, and it's otherwise too close to tell if one is within that margin. Signs are counted likewise. A percentage is null where the mean size is within the margin. Agreement between methods doesn't show that they're right.", "quantities": [{"quantity": "the barrier from the lowest earlier minimum on the surface to the saddle, in eV", "methods_and_checks": ["Plane-wave PAW DFT on slabs in the DFT code, with no zero-point terms. A learned potential proposed the structures, r²SCAN+rVV10 converged them, and any other method is a single point on those. This sort of step missed our check against measurements. Against 4 measured apparent activation energies, of silanes with silica's OH and of water with Al–CH₃, with zero-point terms added, r²SCAN+rVV10 was off by 0.27 eV on average (31% of their mean size), and too low in 2. On the same structures the error was 0.26 eV (30%) in HSE06-D3(BJ), 0.28 eV (33%) in rev-vdW-DF2, 0.48 eV (56%) in RPBE. Of 5 differences over 0.3 eV between those cases, r²SCAN+rVV10 had the right sign in 3, and was off by 0.45 eV (55%) on average. One reference was measured in supercritical CO₂, and one is our slope through two measured rates. No barrier of a metal precursor, or on a nitride, was checked. As a rough test of energies, one molecule's ligand exchanges in r²SCAN+rVV10 released this share of a whole cycle's measured heat, which includes the film's condensation: 72% for Al₂O₃. RPBE has no dispersion term, so can put a state that dispersion binds, as it does a large adsorbed molecule, far too high. The methods' agreement is therefore also counted without it. A value “on a cluster” is a hybrid's on the slab, corrected to the named method on a cluster that is cut from it, and so isn't independent of that hybrid's."], "members": [{"member": "Al", "note": "Its own record lists a doubt. Its first exchange was kept to paired silanols, and so may be at another site than that exchange's own record has. It lies at whichever site of one amorphous patch its own search chose, so a difference from another member can be that of their sites.", "r²SCAN+rVV10": 0.98, "CCSD(T) on a cluster": 1.19, "HSE06-D3(BJ)": 1.05, "rev-vdW-DF2": 0.98, "RPBE": 1.07, "ωB97M-V": 1.16}, {"member": "Ga", "note": "Its own record lists a doubt. Its step draws two distant sites together, and its energies may be far lower at a closer pair. Its first exchange was kept to paired silanols, and so may be at another site than that exchange's own record has. It lies at whichever site of one amorphous patch its own search chose, so a difference from another member can be that of their sites.", "r²SCAN+rVV10": 2.27, "CCSD(T) on a cluster": 2.5, "HSE06-D3(BJ)": 2.39, "rev-vdW-DF2": 2.26, "RPBE": 2.28, "ωB97M-V": 2.49}, {"member": "In", "note": "Its own record lists a doubt. Its step draws two distant sites together, and its energies may be far lower at a closer pair. Its first exchange was kept to paired silanols, and so may be at another site than that exchange's own record has. It lies at whichever site of one amorphous patch its own search chose, so a difference from another member can be that of their sites.", "r²SCAN+rVV10": 1.37, "CCSD(T) on a cluster": 1.58, "HSE06-D3(BJ)": 1.5, "rev-vdW-DF2": 1.43, "RPBE": 1.72, "ωB97M-V": 1.56}], "agreement": {"margin": 0.03, "all methods but CCSD(T) on a cluster and RPBE": {"on_each_member's_sign": {"agree": 3, "disagree": 0}, "on_each_pair's_order": {"agree": 3, "disagree": 0}}, "all methods": {"on_each_member's_sign": {"agree": 3, "disagree": 0}, "on_each_pair's_order": {"agree": 3, "disagree": 0}}, "HSE06-D3(BJ) against r²SCAN+rVV10": {"on_each_member's_sign": {"agree": 3, "disagree": 0}, "on_each_pair's_order": {"agree": 3, "disagree": 0}, "mean_difference": 0.107, "mean_absolute_difference_as_percent_of_the_mean_size": 6.9, "mean_absolute_difference_in_changes_between_members_as_percent_of_their_mean_size": 4.7}, "rev-vdW-DF2 against r²SCAN+rVV10": {"on_each_member's_sign": {"agree": 3, "disagree": 0}, "on_each_pair's_order": {"agree": 3, "disagree": 0}, "mean_difference": 0.0167, "mean_absolute_difference_as_percent_of_the_mean_size": 1.5, "mean_absolute_difference_in_changes_between_members_as_percent_of_their_mean_size": 5.4}, "ωB97M-V against r²SCAN+rVV10": {"on_each_member's_sign": {"agree": 3, "disagree": 0}, "on_each_pair's_order": {"agree": 3, "disagree": 0}, "mean_difference": 0.197, "mean_absolute_difference_as_percent_of_the_mean_size": 12.8, "mean_absolute_difference_in_changes_between_members_as_percent_of_their_mean_size": 3.1}, "CCSD(T) on a cluster against r²SCAN+rVV10": {"on_each_member's_sign": {"agree": 3, "disagree": 0}, "on_each_pair's_order": {"agree": 3, "disagree": 0}, "mean_difference": 0.217, "mean_absolute_difference_as_percent_of_the_mean_size": 14.1, "mean_absolute_difference_in_changes_between_members_as_percent_of_their_mean_size": 1.6}, "RPBE against r²SCAN+rVV10": {"on_each_member's_sign": {"agree": 3, "disagree": 0}, "on_each_pair's_order": {"agree": 3, "disagree": 0}, "mean_difference": 0.15, "mean_absolute_difference_as_percent_of_the_mean_size": 9.7, "mean_absolute_difference_in_changes_between_members_as_percent_of_their_mean_size": 26.4}}}, {"quantity": "the largest rise on the whole way from the reactants to the products, any desorption included, in eV", "methods_and_checks": ["Plane-wave PAW DFT on slabs in the DFT code, with no zero-point terms. A learned potential proposed the structures, r²SCAN+rVV10 converged them, and any other method is a single point on those. This sort of step missed our check against measurements. Against 4 measured apparent activation energies, of silanes with silica's OH and of water with Al–CH₃, with zero-point terms added, r²SCAN+rVV10 was off by 0.27 eV on average (31% of their mean size), and too low in 2. On the same structures the error was 0.26 eV (30%) in HSE06-D3(BJ), 0.28 eV (33%) in rev-vdW-DF2, 0.48 eV (56%) in RPBE. Of 5 differences over 0.3 eV between those cases, r²SCAN+rVV10 had the right sign in 3, and was off by 0.45 eV (55%) on average. One reference was measured in supercritical CO₂, and one is our slope through two measured rates. No barrier of a metal precursor, or on a nitride, was checked. As a rough test of energies, one molecule's ligand exchanges in r²SCAN+rVV10 released this share of a whole cycle's measured heat, which includes the film's condensation: 72% for Al₂O₃. RPBE has no dispersion term, so can put a state that dispersion binds, as it does a large adsorbed molecule, far too high. The methods' agreement is therefore also counted without it. A value “on a cluster” is a hybrid's on the slab, corrected to the named method on a cluster that is cut from it, and so isn't independent of that hybrid's."], "members": [{"member": "Al", "note": "Its own record lists a doubt. Its first exchange was kept to paired silanols, and so may be at another site than that exchange's own record has. It lies at whichever site of one amorphous patch its own search chose, so a difference from another member can be that of their sites.", "r²SCAN+rVV10": 0.98, "CCSD(T) on a cluster": 1.19, "HSE06-D3(BJ)": 1.05, "rev-vdW-DF2": 0.98, "RPBE": 1.07, "ωB97M-V": 1.16}, {"member": "Ga", "note": "Its own record lists a doubt. Its step draws two distant sites together, and its energies may be far lower at a closer pair. Its first exchange was kept to paired silanols, and so may be at another site than that exchange's own record has. It lies at whichever site of one amorphous patch its own search chose, so a difference from another member can be that of their sites.", "r²SCAN+rVV10": 2.27, "CCSD(T) on a cluster": 2.5, "HSE06-D3(BJ)": 2.39, "rev-vdW-DF2": 2.26, "RPBE": 2.28, "ωB97M-V": 2.49}, {"member": "In", "note": "Its own record lists a doubt. Its step draws two distant sites together, and its energies may be far lower at a closer pair. Its first exchange was kept to paired silanols, and so may be at another site than that exchange's own record has. It lies at whichever site of one amorphous patch its own search chose, so a difference from another member can be that of their sites.", "r²SCAN+rVV10": 1.37, "CCSD(T) on a cluster": 1.58, "HSE06-D3(BJ)": 1.5, "rev-vdW-DF2": 1.43, "RPBE": 1.72, "ωB97M-V": 1.56}], "agreement": {"margin": 0.03, "all methods but CCSD(T) on a cluster and RPBE": {"on_each_member's_sign": {"agree": 3, "disagree": 0}, "on_each_pair's_order": {"agree": 3, "disagree": 0}}, "all methods": {"on_each_member's_sign": {"agree": 3, "disagree": 0}, "on_each_pair's_order": {"agree": 3, "disagree": 0}}, "HSE06-D3(BJ) against r²SCAN+rVV10": {"on_each_member's_sign": {"agree": 3, "disagree": 0}, "on_each_pair's_order": {"agree": 3, "disagree": 0}, "mean_difference": 0.107, "mean_absolute_difference_as_percent_of_the_mean_size": 6.9, "mean_absolute_difference_in_changes_between_members_as_percent_of_their_mean_size": 4.7}, "rev-vdW-DF2 against r²SCAN+rVV10": {"on_each_member's_sign": {"agree": 3, "disagree": 0}, "on_each_pair's_order": {"agree": 3, "disagree": 0}, "mean_difference": 0.0167, "mean_absolute_difference_as_percent_of_the_mean_size": 1.5, "mean_absolute_difference_in_changes_between_members_as_percent_of_their_mean_size": 5.4}, "ωB97M-V against r²SCAN+rVV10": {"on_each_member's_sign": {"agree": 3, "disagree": 0}, "on_each_pair's_order": {"agree": 3, "disagree": 0}, "mean_difference": 0.197, "mean_absolute_difference_as_percent_of_the_mean_size": 12.8, "mean_absolute_difference_in_changes_between_members_as_percent_of_their_mean_size": 3.1}, "CCSD(T) on a cluster against r²SCAN+rVV10": {"on_each_member's_sign": {"agree": 3, "disagree": 0}, "on_each_pair's_order": {"agree": 3, "disagree": 0}, "mean_difference": 0.217, "mean_absolute_difference_as_percent_of_the_mean_size": 14.1, "mean_absolute_difference_in_changes_between_members_as_percent_of_their_mean_size": 1.6}, "RPBE against r²SCAN+rVV10": {"on_each_member's_sign": {"agree": 3, "disagree": 0}, "on_each_pair's_order": {"agree": 3, "disagree": 0}, "mean_difference": 0.15, "mean_absolute_difference_as_percent_of_the_mean_size": 9.7, "mean_absolute_difference_in_changes_between_members_as_percent_of_their_mean_size": 26.4}}}, {"quantity": "the reaction energy, in eV", "methods_and_checks": ["Plane-wave PAW DFT on slabs in the DFT code, with no zero-point terms. A learned potential proposed the structures, r²SCAN+rVV10 converged them, and any other method is a single point on those. This sort of step missed our check against measurements. Against 4 measured apparent activation energies, of silanes with silica's OH and of water with Al–CH₃, with zero-point terms added, r²SCAN+rVV10 was off by 0.27 eV on average (31% of their mean size), and too low in 2. On the same structures the error was 0.26 eV (30%) in HSE06-D3(BJ), 0.28 eV (33%) in rev-vdW-DF2, 0.48 eV (56%) in RPBE. Of 5 differences over 0.3 eV between those cases, r²SCAN+rVV10 had the right sign in 3, and was off by 0.45 eV (55%) on average. One reference was measured in supercritical CO₂, and one is our slope through two measured rates. No barrier of a metal precursor, or on a nitride, was checked. As a rough test of energies, one molecule's ligand exchanges in r²SCAN+rVV10 released this share of a whole cycle's measured heat, which includes the film's condensation: 72% for Al₂O₃. RPBE has no dispersion term, so can put a state that dispersion binds, as it does a large adsorbed molecule, far too high. The methods' agreement is therefore also counted without it. A value “on a cluster” is a hybrid's on the slab, corrected to the named method on a cluster that is cut from it, and so isn't independent of that hybrid's."], "members": [{"member": "Al", "note": "Its own record lists a doubt. Its first exchange was kept to paired silanols, and so may be at another site than that exchange's own record has. It lies at whichever site of one amorphous patch its own search chose, so a difference from another member can be that of their sites.", "r²SCAN+rVV10": 0.08, "CCSD(T) on a cluster": 0.03, "HSE06-D3(BJ)": 0.12, "rev-vdW-DF2": 0.04, "RPBE": -0.13, "ωB97M-V": 0.08}, {"member": "Ga", "note": "Its own record lists a doubt. Its step draws two distant sites together, and its energies may be far lower at a closer pair. Its first exchange was kept to paired silanols, and so may be at another site than that exchange's own record has. It lies at whichever site of one amorphous patch its own search chose, so a difference from another member can be that of their sites.", "r²SCAN+rVV10": 1.45, "CCSD(T) on a cluster": 1.44, "HSE06-D3(BJ)": 1.55, "rev-vdW-DF2": 1.37, "RPBE": 1.09, "ωB97M-V": 1.49}, {"member": "In", "note": "Its own record lists a doubt. Its step draws two distant sites together, and its energies may be far lower at a closer pair. Its first exchange was kept to paired silanols, and so may be at another site than that exchange's own record has. It lies at whichever site of one amorphous patch its own search chose, so a difference from another member can be that of their sites.", "r²SCAN+rVV10": 0.45, "CCSD(T) on a cluster": 0.45, "HSE06-D3(BJ)": 0.58, "rev-vdW-DF2": 0.54, "RPBE": 0.53, "ωB97M-V": 0.46}], "agreement": {"margin": 0.03, "all methods but CCSD(T) on a cluster and RPBE": {"on_each_member's_sign": {"agree": 3, "disagree": 0}, "on_each_pair's_order": {"agree": 3, "disagree": 0}}, "all methods": {"on_each_member's_sign": {"agree": 2, "disagree": 1}, "on_each_pair's_order": {"agree": 3, "disagree": 0}}, "HSE06-D3(BJ) against r²SCAN+rVV10": {"on_each_member's_sign": {"agree": 3, "disagree": 0}, "on_each_pair's_order": {"agree": 3, "disagree": 0}, "mean_difference": 0.09, "mean_absolute_difference_as_percent_of_the_mean_size": 13.6, "mean_absolute_difference_in_changes_between_members_as_percent_of_their_mean_size": 6.6}, "rev-vdW-DF2 against r²SCAN+rVV10": {"on_each_member's_sign": {"agree": 3, "disagree": 0}, "on_each_pair's_order": {"agree": 3, "disagree": 0}, "mean_difference": -0.01, "mean_absolute_difference_as_percent_of_the_mean_size": 10.6, "mean_absolute_difference_in_changes_between_members_as_percent_of_their_mean_size": 12.4}, "ωB97M-V against r²SCAN+rVV10": {"on_each_member's_sign": {"agree": 3, "disagree": 0}, "on_each_pair's_order": {"agree": 3, "disagree": 0}, "mean_difference": 0.0167, "mean_absolute_difference_as_percent_of_the_mean_size": 2.5, "mean_absolute_difference_in_changes_between_members_as_percent_of_their_mean_size": 2.9}, "CCSD(T) on a cluster against r²SCAN+rVV10": {"on_each_member's_sign": {"agree": 2, "disagree": 0, "too_close_to_tell": 1}, "on_each_pair's_order": {"agree": 3, "disagree": 0}, "mean_difference": -0.02, "mean_absolute_difference_as_percent_of_the_mean_size": 3.0, "mean_absolute_difference_in_changes_between_members_as_percent_of_their_mean_size": 3.6}, "RPBE against r²SCAN+rVV10": {"on_each_member's_sign": {"agree": 2, "disagree": 1}, "on_each_pair's_order": {"agree": 3, "disagree": 0}, "mean_difference": -0.163, "mean_absolute_difference_as_percent_of_the_mean_size": 32.8, "mean_absolute_difference_in_changes_between_members_as_percent_of_their_mean_size": 32.1}}}]}